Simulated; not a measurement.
{"formula": "MgZrN2", "space_group": "I4_1/amd", "property": "Seebeck coefficient against doping and temperature", "of": {"carriers": "holes"}, "method": {"name": "Boltzmann equation at a constant relaxation time, on HSE06's bands with spin–orbit coupling, as our own script fitted them to its levels and r²SCAN's", "program": "The DFT code and BoltzTraP2 26.3.1", "known_error": "In our tests on 16 doped crystals with gaps under 1 eV in r²SCAN, it missed 66 measured coefficients by 20 μV/K in the median, and nine in ten by under 70."}, "notes": ["BoltzTraP2 interpolated the bands from 132 k-points that symmetry leaves distinct, and misses further points near the edges by about 1 meV.", "Each mass is that of one parabolic band with as many holes and the same conductivity or Seebeck coefficient.", "The values without an axis are for grains of all orientations side by side.", "While one sign of carrier conducts, the coefficient depends on how the relaxation time changes with energy, and not on its length. The second set of values has scattering in proportion to the density of states, which in doped crystals missed measurements by more, nearly always falling short, and sometimes had the wrong sign.", "Doping only moves the Fermi level in the static crystal's bands, which is crude at 10²¹ per cm³. Phonon drag and polarons are left out, and whether the crystal can be so doped or so heated isn't calculated."], "caution": "Some of these results are doubtful; see the notes after them.", "values": {"net_doping_per_cm3": [1e+18, 1e+19, 1e+20, 1e+21], "seebeck_coefficient_microvolt_per_K": {"300 K": [509, 315, 149, 49], "600 K": [624, 427, 239, 96], "900 K": [693, 495, 302, 141]}, "seebeck_coefficient_with_scattering_by_density_of_states_microvolt_per_K": {"300 K": [430, 240, 90, 21], "600 K": [543, 347, 167, 44], "900 K": [608, 410, 221, 68]}, "seebeck_coefficient_by_axis_microvolt_per_K": {"a": {"300 K": [508, 315, 151, 51], "600 K": [627, 430, 243, 100], "900 K": [698, 500, 307, 146]}, "c": {"300 K": [510, 315, 144, 43], "600 K": [616, 419, 230, 87], "900 K": [680, 482, 289, 128]}}, "conductivity_over_relaxation_time_1e18_per_ohm_m_s": {"300 K": [0.042, 0.42, 4.0, 37], "600 K": [0.04, 0.39, 3.9, 36], "900 K": [0.037, 0.37, 3.7, 34]}, "conductivity_over_relaxation_time_by_axis_1e18_per_ohm_m_s": {"a": {"300 K": [0.044, 0.44, 4.2, 40], "600 K": [0.042, 0.42, 4.1, 39], "900 K": [0.04, 0.4, 4.0, 38]}, "c": {"300 K": [0.039, 0.39, 3.7, 30], "600 K": [0.035, 0.35, 3.4, 28], "900 K": [0.032, 0.32, 3.1, 27]}}, "undoped_seebeck_coefficient_microvolt_per_K": {"900 K": -380}, "undoped_seebeck_coefficient_with_scattering_by_density_of_states_microvolt_per_K": {"900 K": -842}, "undoped_seebeck_coefficient_by_axis_microvolt_per_K": {"a": {"900 K": -490}, "c": {"900 K": 339}}, "undoped_conductivity_over_relaxation_time_1e18_per_ohm_m_s": {"900 K": 0.0004}, "undoped_conductivity_over_relaxation_time_by_axis_1e18_per_ohm_m_s": {"a": {"900 K": 0.00052}, "c": {"900 K": 0.00016}}, "undoped_carriers_of_each_sign_per_cm3": {"900 K": 3100000000000000.0}, "fermi_level_below_the_valence_band_top_eV": {"300 K": [-0.08, -0.02, 0.06, 0.25], "600 K": [-0.23, -0.11, 0.02, 0.24], "900 K": [-0.41, -0.23, -0.04, 0.21]}, "conductivity_mass_in_electron_masses": {"300 K": [0.67, 0.67, 0.7, 0.77], "600 K": [0.71, 0.71, 0.73, 0.79], "900 K": [0.75, 0.75, 0.76, 0.83]}, "seebeck_mass_in_electron_masses": {"300 K": [1.1, 1.1, 1.3, 1.6], "600 K": [1.4, 1.4, 1.4, 1.7], "900 K": [1.6, 1.6, 1.6, 1.9]}, "highest_power_factor_over_relaxation_time_1e10_W_per_m_K2_s": {"300 K": 9.9, "600 K": 33, "900 K": 68}, "doping_at_that_power_factor_per_cm3": {"300 K": 3e+20, "600 K": 1e+21, "900 K": 1e+21}, "seebeck_coefficient_at_that_power_factor_microvolt_per_K": {"300 K": 93, "600 K": 96, "900 K": 141}, "with_a_coefficient_of_at_least_100_microvolt_per_K": {"highest_power_factor_over_relaxation_time_1e10_W_per_m_K2_s": {"300 K": 9.9, "600 K": 33}, "doping_at_that_power_factor_per_cm3": {"300 K": 3e+20, "600 K": 9e+20}, "seebeck_coefficient_at_that_power_factor_microvolt_per_K": {"300 K": 100, "600 K": 101}}, "gap_of_these_bands_eV": 1.57}, "structure": {"origin_choice": 2, "cell": {"a": 4.457, "c": 9.209}, "sites": [["Mg", "4a", 0, 0.75, 0.125], ["Zr", "4b", 0, 0.25, 0.375], ["N", "8e", 0, 0.25, 0.1347]], "relaxed_in": "r²SCAN", "starting_structure": "a calculated one from the Materials Project"}, "ground_state": {"method": "r²SCAN", "program": "dft", "energy_above_hull_meV_per_atom": 0, "magnetic_order": "none"}, "notes_on_the_results": {"notes": ["The bands are r²SCAN's, corrected by a fit to HSE06's own levels at 53 k-points. Near the edges the fit misses a point that is left out of it by about 4 meV, on average.", "The bands have a gap of 1.57 eV, against a gap of 0.98 eV in r²SCAN with spin–orbit coupling.", "Within 0.3 eV of their top, the valence bands have maxima at Γ (one valley, shared by 2 bands) and at Γ (one valley, 0.08 eV lower).", "The undoped values hang on the gap, and the coefficient above all on the assumption that electrons and holes have the same relaxation time. At 900 K they hold only for a perfect crystal, since a real one's defects can outnumber so few carriers. At 900 K the coefficient can be tens of μV/K off, since the sums count no state over 18 kT from the Fermi level. At 300 and 600 K the gap is too wide for the sums to give them.", "The highest power factor is sought among the dopings of 10¹⁷ to 10²¹ per cm³ that give the coefficient the carriers' own sign, and leave the Fermi level within 0.5 eV of the gap. At 600 and 900 K it is still rising at one of those limits. At 300 and 600 K its coefficient is under 100 μV/K in size, so the carriers' own conduction of heat would leave a poor thermoelectric.", "The remaining notes are on the crystal's structure and ground state.", "At its size, the gap in r²SCAN is typically 20 to 40% too narrow, by our tests, and can be under half the real one."]}, "run_times": {"this_property": ["r²SCAN+SOC single point with band energies, 3 runs (8 atoms, 5×5×5 k-mesh): from 6 s (bands at 51 k-points) to 8 s (bands at 48 k-points) on 16 vCPUs (AMD EPYC), summing to 21 s.", "r²SCAN+SOC single point with band energies (8 atoms, 5×5×5 k-mesh, bands at 12 k-points): 12 s on 4 vCPUs (AMD EPYC).", "Gaussian-process model of a hybrid's correction to the bands, 3 runs: 1 s each on 4 vCPUs, summing to 3 s.", "HSE06+SOC single point with band energies, 2 runs (8 atoms, 75 k-points, light settings): 36 s (bands at 18 k-points) and 54 s (bands at 23 k-points) on 16 vCPUs (AMD EPYC).", "BoltzTraP2, band interpolation and Boltzmann transport (8 atoms, 9 bands, 132 irreducible k-points): 5 s on 4 vCPUs (Intel Xeon).", "BoltzTraP2, band interpolation and search for valleys (8 atoms, 9 bands, 132 irreducible k-points): 3 s on 4 vCPUs (Intel Xeon).", "Together these used 31 vCPU-minutes."]}}